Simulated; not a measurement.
{"formula": "Hf2CoIr", "space_group": "Fm-3m", "property": "magnetic ground state among collinear orders", "method": {"name": "r²SCAN", "program": "dft", "known_error": "On metals of V to Ni other than oxides and halides in our tests, it told rightly whether a magnet has a net moment or is an antiferromagnet in 82 of 96, made strong magnets' net moments 14% too large on average, and gave moments to 13 of 22 that have no magnetic order. Its competing phases and elements may have used one too. Put on one zero, their energies agreed within 0.13 meV per atom in nine of ten, but about one magnetic run in fifty ended in another state."}, "notes": ["The moments are spins alone, and a site's is that within a sphere whose radius is about 0.4 of its atom's shortest bond.", "The values with spin–orbit coupling rest on a further run, with no atom moved and the spins started along c. All the others leave it out.", "r²SCAN can give a metal moments that are too large, or that the real one lacks, and can choose the wrong order."], "caution": "Some of these results are doubtful; see the notes after them.", "structure": {"cell": {"a": 6.455}, "sites": [["Hf", "8c", 0.25, 0.25, 0.25], ["Co", "4a", 0, 0, 0], ["Ir", "4b", 0.5, 0.5, 0.5]], "relaxed_in": "r²SCAN", "starting_structure": "a calculated one from the Alexandria database"}, "values": {"magnetic_order": "antiferromagnetic", "kind_of_order_is_decided_in_this_method": false, "net_moment_μB_per_formula_unit": 0.0, "site_moments_μB": {"Co": [1.62, -1.62]}, "with_spin_orbit": {"sizes_of_spin_moments_μB": {"Co": 1.63}}, "without_it_on_the_same_k_points": {"sizes_of_spin_moments_μB": {"Co": 1.62}}, "list_of_orders": [{"order": "parallel spins", "energy_meV_per_magnetic_atom": 0}, {"order": "the ground state's order (spins opposed in half of the Co–Co pairs at 4.57 Å and all at 6.46 Å)", "energy_meV_per_magnetic_atom": 2.6}, {"order": "spins opposed in 1/3 of the Co–Co pairs at 4.57 Å and 1/3 at 6.46 Å", "energy_meV_per_magnetic_atom": 13.4}, {"order": "spins opposed in 2/3 of the Co–Co pairs at 4.57 Å and 1/3 at 6.46 Å", "energy_meV_per_magnetic_atom": 25}]}, "ground_state": {"method": "r²SCAN", "program": "dft", "energy_above_hull_meV_per_atom": 0}, "notes_on_the_results": {"notes": ["By their coarse meshes of k-points, the list's energies can be several meV off.", "The magnetic order is undecided, since the lowest states are too close to rank with confidence. One of them has a net moment of 1.8 μB per formula unit, and the values are for another. Spins are opposed in half of the Co–Co pairs at 4.56 Å and in all at 6.45 Å. The spins form alternating (111) layers, 3.7 Å apart.", "This is the lowest state found from six collinear starts. The list's distances and energies, per Co, are from rougher runs with fewer k-points, on the structure relaxed from parallel spins. With the two compared states relaxed and with the full k-points, this state lies 0.9 meV per Co below parallel spins. The list leaves out further states, from +52 up."]}}